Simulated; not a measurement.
{"formula": "C28H26N4O8", "space_group": "P-1", "property": "band gap", "method": {"name": "HSE06, without phonons or spin–orbit coupling, but for the values that name the coupling", "program": "dft", "known_error": "In our tests on crystals of molecules or rare-gas atoms, HSE06's gap was 2 to 4.6 eV narrower than our G₀W₀'s and 3.8 narrower than one measured band gap, though 0.3 above one edge of absorption."}, "notes": ["HSE06's band edges were sought on its k-mesh, at points where the ground state's bands lie at or near their edges, and where its own levels pointed to a narrower gap. So a place that symmetry doesn't fix is usually taken from those bands, and is only rough.", "Coordinates of k are in the reciprocal axes of the conventional cell."], "caution": "The crystal's structure or ground state is in some doubt; see the notes after the results.", "values": {"band_gap_eV": 4.21, "gap_type": "indirect", "valence_top_at": "zone-boundary point k = (0, 0, 0.5)", "conduction_bottom_at": "near k = (−0.3, 0.54, 0.22)", "least_direct_gap_eV": 4.25, "least_direct_gap_at": "zone-boundary point k = (0, 0, 0.5)", "band_gap_with_spin_orbit_eV": 4.21}, "structure": {"cell": {"a": 6.977, "b": 8.477, "c": 11.281, "alpha": 99.88, "beta": 104.9, "gamma": 109.41}, "sites": [["C", "2i", -0.0022, 0.2806, 0.1344], ["C", "2i", 0.0147, 0.7539, 0.9937], ["C", "2i", 0.0232, 0.2143, 0.4481], ["C", "2i", 0.0808, 0.9582, 0.5252], ["C", "2i", 0.1345, 0.3714, 0.5638], ["C", "2i", 0.1412, 0.367, 0.9735], ["C", "2i", 0.1583, 0.4314, 0.2224], ["C", "2i", 0.1863, 0.9121, 0.0902], ["C", "2i", 0.2281, 0.9302, 0.2208], ["C", "2i", 0.2607, 0.0871, 0.6455], ["C", "2i", 0.2963, 0.514, 0.068], ["C", "2i", 0.3135, 0.0495, 0.0545], ["C", "2i", 0.3899, 0.081, 0.3081], ["C", "2i", 0.4714, 0.1955, 0.1487], ["H", "2i", 0.1025, 0.7598, 0.6163], ["H", "2i", 0.1148, 0.8085, 0.833], ["H", "2i", 0.1367, 0.2094, 0.3982], ["H", "2i", 0.1533, 0.9363, 0.4522], ["H", "2i", 0.1448, 0.3475, 0.8768], ["H", "2i", 0.1374, 0.8285, 0.2553], ["H", "2i", 0.1724, 0.4636, 0.3223], ["H", "2i", 0.2888, 0.0473, 0.9553], ["H", "2i", 0.3398, 0.6138, 0.6186], ["H", "2i", 0.421, 0.6116, 0.048], ["H", "2i", 0.4271, 0.1004, 0.4104], ["H", "2i", 0.428, 0.6942, 0.8744], ["H", "2i", 0.5263, 0.2988, 0.7035], ["O", "2i", 0.1084, 0.3748, 0.6671], ["O", "2i", 0.2583, 0.5072, 0.5382], ["O", "2i", 0.2619, 0.0841, 0.7536], ["O", "2i", 0.4133, 0.2006, 0.6191], ["N", "2i", 0.3047, 0.5464, 0.1897], ["N", "2i", 0.4907, 0.788, 0.7268]], "relaxed_in": "r²SCAN+rVV10", "starting_structure": "a measured one from the Crystallography Open Database"}, "ground_state": {"method": "r²SCAN+rVV10", "program": "dft", "energy_above_hull_meV_per_atom": 187, "band_gap_eV": 3.06, "magnetic_order": "none"}, "notes_on_the_results": {"notes": ["Spin–orbit coupling doesn't change the gap in r²SCAN on this structure, and so is taken not to change HSE06's.", "The remaining notes are on the crystal's structure and ground state.", "Its volume ends 8% smaller and its cell's a ends 6% shorter than in the measured structure from which it began. The calculation leaves out thermal and zero-point expansion."]}, "run_times": {"this_property": ["HSE06 single point with band energies (66 atoms, 12 k-points, bands at 7 k-points): 37 s on 16 vCPUs (Intel Xeon).", "r²SCAN single point, 2 runs (66 atoms): 7 s (18 k-points) and 21 s (72 k-points) on 16 vCPUs (AMD EPYC).", "r²SCAN single point with band energies, 3 runs (66 atoms, 18 k-points): from 9 s (bands at 15 k-points) to 16 s (bands at 54 k-points) on 16 vCPUs (AMD EPYC), summing to 35 s.", "r²SCAN+SOC single point with band energies (66 atoms, 18 k-points, with a search for the band edges over many further k-points): 29 s on 16 vCPUs (Intel Xeon).", "Together these used 34 vCPU-minutes.", "Of these, the runs added for a study of the band edges with spin–orbit coupling (methods run: r²SCAN, r²SCAN+SOC) used 25 vCPU-minutes.", "A calculation may also rest on runs that weren't added for it."]}}